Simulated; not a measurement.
{"formula": "AgCuBr3", "space_group": "C2/c", "property": "plasma frequency and Fermi velocity", "method": {"name": "r²SCAN+U+rVV10 (U = 3 eV on Cu)", "program": "The DFT code and BoltzTraP2 26.3.1", "known_error": "In our tests on 28 metals, its plasma frequencies missed the measured ones by 13% in the median and were mostly too high, most of all in the magnets Fe and FeSn, at 1.7 and 2.6 times the measured."}, "notes": ["BoltzTraP2 interpolated the bands from 7578 irreducible k-points. The sums over the Fermi surface are at 300 K, without spin–orbit coupling. The plasma frequency is Drude's, unscreened. All electrons are taken to have one mean free path λ, which isn't calculated. Correlations that make electrons heavier are left out."], "caution": "The crystal's structure or ground state is in some doubt; see the notes after the results.", "structure": {"cell": {"a": 12.742, "b": 12.008, "c": 6.776, "beta": 103.27}, "sites": [["Ag", "4e", 0, 0.0868, 0.25], ["Ag", "4e", 0, 0.7375, 0.25], ["Cu", "8f", 0.1768, 0.414, 0.2943], ["Br", "8f", 0.1252, 0.0869, 0.6284], ["Br", "8f", 0.1264, 0.2478, 0.1103], ["Br", "8f", 0.1322, 0.4146, 0.6191]], "relaxed_in": "r²SCAN+U+rVV10 (U = 3 eV on Cu)", "starting_structure": "a calculated one from the Alexandria database"}, "values": {"plasma_frequency_eV": 1.63, "rms_fermi_velocity_1e5_m_per_s": 1.66, "resistivity_times_mean_free_path_1e-16_ohm_m2": 34.0, "lowest_plasma_frequency_eV": 1.44, "highest_plasma_frequency_eV": 1.88, "resistivity_times_mean_free_path_along_best_axis_1e-16_ohm_m2": 25.6, "resistivity_times_mean_free_path_along_worst_axis_1e-16_ohm_m2": 44.4}, "ground_state": {"method": "r²SCAN+U+rVV10", "program": "dft", "energy_above_hull_meV_per_atom": 50, "magnetic_order": "none"}, "notes_on_the_results": {"notes": ["The plasma frequency is 1.88 eV at 9° from the normal to the bc plane, 1.52 at 9° from c and 1.44 along b, with a root mean square of 1.63. On their own k-mesh, these sums have 0.93 states per eV and atom at the Fermi level.", "The resistivity times λ is 25.6 × 10⁻¹⁶ Ω m² at 11° from the normal to the bc plane, 37.5 at 11° from c and 44.4 along b, with a harmonic mean of 34.0.", "The remaining notes are on the crystal's structure and ground state.", "The crystal comes out as a metal with its U, which suits insulators: a U favours moments, and an order of charges or orbitals that would open a gap can be missed."]}, "run_times": {"this_property": ["r²SCAN+U+rVV10 single point with band energies, 28 runs (20 atoms, 196 k-points): from 38 s (bands at 320 k-points) to 2.6 min (bands at 491 k-points) on 16 vCPUs, summing to 50 min.", "BoltzTraP2, band interpolation and Boltzmann transport, 5 runs (20 atoms, 9 bands): from 2 s (47 irreducible k-points) to 25 s (2,458 irreducible k-points) on 4 vCPUs (Intel Xeon), summing to 37 s.", "BoltzTraP2, band interpolation and Boltzmann transport (20 atoms, 9 bands, 7,578 irreducible k-points): 2.5 min on 32 vCPUs (AMD EPYC).", "Together these used 15 vCPU-hours."]}}